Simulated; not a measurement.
{"formula": "Ni2ZrSn", "space_group": "Fm-3m", "property": "the elastic constants, and the bulk, shear and Young's moduli, in HSE06+D3", "method": {"name": "small strains in HSE06, starting from the crystal as relaxed in HSE06+D3", "program": "dft", "run_in": "HSE06+D3", "as_run": ["The DFT code strained the relaxed crystal in HSE06+D3. Its stresses are corrected for a coarse k-mesh by runs of r²SCAN+rVV10. r²SCAN has next to no gap there, so that correction is rough."], "in_general": "The crystal is relaxed in HSE06, with D3 dispersion if its ground state is in HSE06+D3 or has layers, chains or molecules, and strained slightly along each independent direction, in its magnetic order. Each cell's atoms are relaxed on a coarse k-mesh, and r²SCAN's change of stress on a fine one corrects for that, except in magnetic, correlated or nearly gapless insulators. The moduli are Hill's means at 0 K. The DFT code relaxes the crystal and each strained cell's atoms, and gives the stresses. Our own scripts combine them and fit the constants.", "caveats": ["Those differ slightly, which adds to the error of any difference between the runs, and can by itself fail a check."]}, "caution": "Some of these results are doubtful; see the notes after them.", "values": {"bulk_modulus_in_HSE06+D3_in_GPa": 181, "shear_modulus_in_HSE06+D3_in_GPa": 72, "Young's_modulus_in_HSE06+D3_in_GPa": 191}, "structure": {"cell": {"a": 6.159}, "sites": [["Ni", "8c", 0.25, 0.25, 0.25], ["Zr", "4a", 0, 0, 0], ["Sn", "4b", 0.5, 0.5, 0.5]], "relaxed_in": "HSE06+D3", "starting_structure": "a measured one from the Crystallography Open Database"}, "notes_on_the_results": {"notes": ["The DFT code strained the relaxed crystal in HSE06+D3. Its stresses are corrected for a coarse k-mesh by runs of r²SCAN+rVV10. r²SCAN has next to no gap there, so that correction is rough.", "Elastic constants in GPa (atoms relaxed under strains of about 2%): C₁₁ = 241, C₁₂ = 151, C₄₄ = 98.5.", "A polycrystal, by Hill's mean: bulk modulus 181 GPa, shear modulus 72.0 GPa, Young's modulus 191 GPa, Poisson's ratio 0.32.", "With 512 k-points on the coarse mesh in place of 343, the bulk and shear moduli are 181 and 71.4 GPa, and single strains' stiffnesses move by up to 3%.", "Held at the hybrid's lattice and not its own, and with its atoms relaxed, r²SCAN+rVV10 gives a bulk modulus of 200 GPa and a shear modulus of 65.6 GPa."], "on_the_method": {"caveats": ["With 512 k-points on the coarse mesh in place of 343, the bulk and shear moduli are 181 and 71.4 GPa, and single strains' stiffnesses move by up to 3%."]}}, "run_times": {"this_calculation": ["r²SCAN+rVV10 relaxation in a fixed cell for the elastic constants, 3 runs (4 atoms, 17×17×17 k-mesh): from 5 s (1 step) to 62 s (3 steps) on 16 vCPUs, summing to 1.9 min.", "HSE06+D3 relaxation in a fixed cell for the elastic constants, 2 runs (4 atoms, 7×7×7 k-mesh, 3 steps): 2.3 to 2.5 min each on 16 vCPUs.", "r²SCAN+rVV10 single point for the elastic constants, 4 runs (4 atoms): from 4 s (7×7×7 k-mesh) to 5 s (8×8×8 k-mesh) on 4 vCPUs (AMD EPYC), summing to 17 s.", "r²SCAN+rVV10 single point for the elastic constants, 2 runs (4 atoms, 17×17×17 k-mesh): 13 s each on 16 vCPUs.", "HSE06+D3 single point for the elastic constants, 2 runs (4 atoms, 8×8×8 k-mesh): 45 s to 2.1 min each on 16 vCPUs.", "Together these used 2.7 vCPU-hours."]}}